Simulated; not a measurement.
{"formula": "YSc4Mg", "space_group": "P4/mmm", "property": "magnetic ground state among collinear orders", "method": {"name": "r²SCAN", "program": "dft", "known_error": "On metals with no moment on V to Ni or in an f shell in our tests, it told rightly whether a magnet has a net moment or is an antiferromagnet in 4 of 7, gave moments to 7 of 18 that have no magnetic order, and made weak magnets' moments several times too large. Its competing phases and elements may have used any of our builds. Put on one zero, their energies agreed within 0.13 meV per atom in nine of ten, but about one magnetic run in fifty ended in another state."}, "notes": ["The moments are spins alone, and a site's is that within a sphere whose radius is about 0.4 of its atom's shortest bond.", "A label such as Sc1 counts that element's sites, in the structure's order.", "r²SCAN can give a metal moments that are too large, or that the real one lacks, and can choose the wrong order."], "caution": "Some of these results are doubtful; see the notes after them.", "structure": {"cell": {"a": 3.542, "c": 12.381}, "sites": [["Y", "1a", 0, 0, 0], ["Sc", "2g", 0, 0, 0.3459], ["Sc", "2h", 0.5, 0.5, 0.1875], ["Mg", "1d", 0.5, 0.5, 0.5]], "relaxed_in": "r²SCAN", "starting_structure": "a calculated one from the Alexandria database"}, "values": {"magnetic_order": "ferrimagnetic", "kind_of_order_is_decided_in_this_method": false, "net_moment_μB_per_formula_unit": 0.77, "magnetisation_T": 0.058, "site_moments_μB": {"Y": -0.48, "Sc1": 0.41, "Sc2": 0.11}, "spin_polarisation_at_fermi_level_percent": -18, "list_of_orders": [{"order": "the ground state's order (spins opposed in none of the Y–Y pairs at 3.54 Å, none of the Sc1–Sc1 pairs at 3.81 Å and all of the Sc1–Y pairs at 4.28 Å)", "energy_meV_per_magnetic_atom": 0}, {"order": "spins opposed in none of the Y–Y pairs at 3.54 Å, all of the Sc1–Sc1 pairs at 3.81 Å and all of the Sc1–Y pairs at 4.28 Å", "energy_meV_per_magnetic_atom": 6.8}, {"order": "spins opposed in all of the Sc1–Sc1 pairs at 3.81 Å (no moment on Y)", "energy_meV_per_magnetic_atom": 13.1}]}, "ground_state": {"method": "r²SCAN", "program": "dft", "energy_above_hull_meV_per_atom": 76}, "notes_on_the_results": {"notes": ["By their coarse meshes of k-points, the list's energies can be several meV off.", "The polarisation is averaged over about 0.1 eV, and is negative since it favours the minority spin.", "The magnetic order is undecided, since the lowest states are too close to rank with confidence. One of them has opposed spins and no net moment, and the values are for another. Spins are parallel out to 3.81 Å, and opposed in all of the Sc1–Y pairs at 4.28 Å and in none of the Sc1–Sc1 pairs at 5.01 Å.", "This is the lowest state found from 18 collinear starts. The list's distances and energies, per magnetic atom, are from rougher runs with fewer k-points, on the structure relaxed from parallel spins. Some spins of a parallel start turned over by themselves, so there is no relaxed parallel state to compare with. The list leaves out further states, from +52 up. The atoms that count as magnetic here are all of the Y and half of the Sc."]}}